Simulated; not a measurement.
{"molecule": "MoCl4", "what": "The cross section and rate for the ionisation of molybdenum tetrachloride by electrons, with its polarisability, in the gas", "formula": "Cl4Mo", "about": "Each species is calculated as one molecule in vacuum, in its lowest form found. Molecules are chosen to fill series, and some have never been made.", "series": ["The ions of MCl4, in the gas", "The ions of MoCl3X, in the gas", "The ions of MoX4, in the gas", "The ions of MoHₙCl4, in the gas", "The ions of MoH₄₋ₙClₙ, in the gas", "The ions of MoMe₄₋ₙClₙ, in the gas", "The ions of MoFₙCl4, in the gas", "The ions of MoF₄₋ₙClₙ, in the gas", "The ions of MoClₙ, in the gas", "The ions of MoCl₄₋ₙBrₙ, in the gas", "The ions of MoCl₄₋ₙIₙ, in the gas", "The ions of MoCl₄₋ₙ(NH2)ₙ, in the gas", "The ions of MoCl₄₋ₙ(NMe2)ₙ, in the gas", "The ions of MoCl₄₋ₙ(OH)ₙ, in the gas", "The ions of MoCl₄₋ₙ(OMe)ₙ, in the gas", "The ions of MoCl4(PMe3)ₙ, in the gas", "The ions of MoCl4(NCMe)ₙ, in the gas"], "method": {"structure": "The lowest form found of the neutral, a triplet, from starts that the learned potential OrbMol-v2 proposed. It was relaxed in ωB97X-D3(BJ), in PySCF.", "cross_section": "The binary-encounter-Bethe (BEB) model of Kim and Rudd (Phys. Rev. A 50, 3954), a formula with no fitted constant, on the binding and kinetic energies of Hartree–Fock orbitals from PySCF 2.15.1. Those are in def2-TZVP. The level with the largest share (84%) of the orbital that ωB97X-D3(BJ)'s ion lacks is moved to ωB97M-V's vertical ionisation energy, as is any that lies above that, and the others keep Hartree–Fock's energies, which are often too deep. The rates depend strongly on those levels, so they're rougher than the peak. It's the total over all the ions that a collision gives, but leaves out excitation followed by autoionisation. Orbitals of like energies are listed together. Atoms beyond Ne have that basis uncontracted, and SBKJC core potentials, after Huo and Kim (Chem. Phys. Lett. 319, 576). Ionisation from those cores is left out.", "on_G₀W₀'s_levels": "The same sum, on ωB97X-D3(BJ)'s orbitals in that basis, with their binding energies from PySCF's G₀W₀ (density-fitted, by analytic continuation), and with no level moved. Each estimates a band of the photoelectron spectrum, without spin–orbit coupling, though beyond about 20 eV a real band often breaks up into satellites. Levels that DFT puts deeper than 40 eV only keep DFT's energies, and are marked so. A level's make-up is Löwdin's, in the free atoms' orbitals. Each spin has levels of its own, which only roughly stand for the ion's multiplets.", "dipole_and_polarisability": "ωB97M-V without its VV10 term, in PySCF, with all electrons in x2c-TZVPPall and diffuse functions. The polarisability is the electronic part alone, from the dipole in small static fields."}, "checks_against_measurements": ["On 1 measured peak cross section of a transition metal's compound, BEB on Hartree–Fock's levels is off by 0.30 Å² (2.0%), but that is too few to judge. BEB on G₀W₀'s levels is off by 9.7%.", "The rates, and the cross sections away from the peak, aren't checked.", "On 23 measured first photoelectron bands of transition metals' compounds (mostly closed shells), G₀W₀ is off by a mean of 0.25 eV (2.6%) and at most 0.7 eV, which passes the limit of 5% that was set beforehand. Their deeper levels aren't checked.", "On 16 measured polarisabilities (of hydrides, halides, three metallocenes and OsO4), ωB97M-V is off by a mean of 0.31 Å³ (3.6%), which passes the limit of 6% that was set beforehand, as do its trends. It had no case like this one, so this counts as unchecked."], "vertical_ionisation_energy_eV": {"ωB97M-V": 9.15, "PBE0-D3(BJ)": 8.98, "r²SCAN-D4": 8.7, "B2GP-PLYP-D3(BJ)": 8.69, "CCSD(T)": 8.89}, "Hartree–Fock_orbitals_[binding_eV,kinetic_eV,electrons]": [[11.6, 42.3, 2, "moved to the ionisation energy"], [12.8, 24.1, 3], [13.2, 24.2, 3], [14.0, 22.5, 6], [14.4, 22.4, 2], [15.2, 23.6, 2], [15.3, 29.4, 6], [17.1, 41.5, 2], [29.9, 16.5, 6], [30.3, 14.8, 2], [52.7, 50.3, 3], [56.6, 50.2, 3], [84.6, 33.2, 1], [87.7, 32.9, 1]], "BEB_cross_section_Å²": {"10 eV": 0.115, "12 eV": 0.397, "15 eV": 1.5, "20 eV": 5.41, "30 eV": 10.6, "50 eV": 14.8, "70 eV": 15.7, "100 eV": 15.2, "200 eV": 12.0, "500 eV": 7.02, "1000 eV": 4.24}, "its_peak": {"eV": 74, "Å²": 15.7}, "BEB_rate_coefficient_for_Maxwellian_electrons_m³_per_s": {"kT = 2 eV": {"value": 2.8e-16, "with_the_methods'_highest_and_lowest_ionisation_energies": [2.8e-16, 3.5e-16]}, "kT = 3 eV": {"value": 2.5e-15, "with_the_methods'_highest_and_lowest_ionisation_energies": [2.5e-15, 2.8e-15]}, "kT = 5 eV": {"value": 1.8e-14, "with_the_methods'_highest_and_lowest_ionisation_energies": [1.8e-14, 1.9e-14]}, "kT = 10 eV": {"value": 1e-13, "with_the_methods'_highest_and_lowest_ionisation_energies": [1e-13, 1.1e-13]}}, "on_G₀W₀'s_levels": {"G₀W₀_levels_[binding_eV,kinetic_eV,electrons,make-up]": [[9.2, 49.0, 2, "51% Cl 3p, 47% Mo 4d"], [11.9, 24.4, 3, "100% Cl 3p"], [12.2, 24.5, 3, "100% Cl 3p"], [12.9, 22.8, 6, "98% Cl 3p"], [13.3, 23.7, 2, "77% Cl 3p, 22% Mo 4d"], [14.0, 30.6, 6, "69% Cl 3p, 27% Mo 4d"], [14.1, 23.7, 2, "90% Cl 3p"], [14.1, 32.0, 2, "50% Mo 4d, 49% Cl 3p"], [25.2, 16.6, 6, "93% Cl 3s"], [25.5, 14.9, 2, "84% Cl 3s"], [47.4, 50.1, 3, "98% Mo 4p", "DFT's"], [49.0, 50.1, 3, "98% Mo 4p", "DFT's"], [75.4, 33.2, 2, "98% Mo 4s", "DFT's"]], "BEB_cross_section_Å²": {"10 eV": 0.0915, "12 eV": 0.354, "15 eV": 2.51, "20 eV": 7.16, "30 eV": 13.0, "50 eV": 17.5, "70 eV": 18.2, "100 eV": 17.5, "200 eV": 13.6, "500 eV": 7.86, "1000 eV": 4.73}, "its_peak": {"eV": 70, "Å²": 18.2}, "BEB_rate_coefficient_for_Maxwellian_electrons_m³_per_s": {"kT = 2 eV": 3.7e-16, "kT = 3 eV": 3.4e-15, "kT = 5 eV": 2.4e-14, "kT = 10 eV": 1.3e-13}, "agreement": "Its first level, at 9.23 eV, is 1% above ωB97M-V's vertical ionisation energy. Its peak is 16% above that on Hartree–Fock's levels, and its rate at kT = 3 eV is 35% above theirs."}, "in_ωB97M-V": {"dipole_moment_D": 0.0, "mean_polarisability_Å³": 15.2}, "atoms_in_ωB97X-D3(BJ)_Å": "Mo 0.000 0.000 0.000; Cl -0.144 1.813 -1.278; Cl -1.176 0.308 1.860; Cl 2.128 -0.372 0.523; Cl -0.808 -1.750 -1.107", "run_times": ["ωB97X-D3(BJ) relaxations of a neutral species, with its vibrations, and its single points in four functionals and with spin–orbit coupling, and its ions at that structure, its Hartree–Fock orbitals and its dipole in small fields, in PySCF (5 atoms): 1,168 s on 8 vCPUs (AMD EPYC).", "ωB97X-D3(BJ) single points of a neutral and its cation, with the neutral's Hartree–Fock orbitals and G0W0 levels, in PySCF (5 atoms): 83 s on 4 vCPUs (AMD EPYC)."]}